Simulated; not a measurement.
{"formula": "Si", "space_group": "Fd-3m", "property": "point defect", "of": {"defect": "Ru on Si's site"}, "method": {"name": "HSE06 supercell at one k-point, with the atoms relaxed from where r²SCAN left them after a search in PBEsol, and corrected for its size, with r²SCAN's changes of energy in a larger supercell of 128 atoms", "program": "VASP 6.6.1, with our DFT code for the band gap and the permittivities, and pydefect 0.10.1 for the correction", "known_error": "Twelve levels of V to Ni in five semiconductors, none an oxide or halide, lay 0.2 eV too near the valence band on average and up to 0.75; those tests had no larger supercell, no relaxation in the hybrid and no 4d or 5d guest. This method failed a later check on impurities of many sorts, though it would have passed without the cases in Ge. It missed 11 of 52 measured levels, and we allowed at most a fifth. With each missed one put at a band edge, it was off by 17% of the gap on average, and a guess of mid-gap by 24%. That leaves out 54 more, which it hadn't settled or hadn't been run for. Of the 33 in hosts other than Ge it missed 2, and was off by 9%, against that guess's 24%."}, "notes": ["Each charge's spin was chosen at a k-point that splits degenerate levels, and in PBEsol unless another came close there, so a higher one may be the true one. Only the nearest neighbours are listed, so longer bonds may be left out."], "values": {"host_band_gap_eV": 1.15, "stable_charges": [0], "further_charges_may_be_stable": true, "transition_levels": []}, "structure": {"origin_choice": 2, "cell": {"a": 5.444}, "sites": [["Si", "8a", 0.125, 0.125, 0.125]], "relaxed_in": "r²SCAN", "starting_structure": "a measured one from the Crystallography Open Database"}, "ground_state": {"method": "r²SCAN", "program": "our DFT code", "energy_above_hull_meV_per_atom": 0, "magnetic_order": "none"}, "notes_on_the_results": {"notes": ["Charges from 0 to −4 were calculated, in a supercell of 54 atoms whose images lie 11.5 Å apart. There, at one mean-value k-point, away from Γ, VASP relaxed 16 defect structures with PBEsol, and then, with r²SCAN, the best at each charge that the defect held. A relaxation stops, often at its first step in the second functional, once it is predicted to gain under 4 meV more in the first or 8 meV in the second, and that gain is counted. One that runs out of steps may have up to 50 meV left. The size correction (after Kumagai and Oba) uses a static permittivity of 11.7.", "VASP then relaxed the perfect cell and three of the defect's structures in HSE06, on the same lattice. The perfect cell's atoms hardly moved. The valence-band top is the perfect cell's highest level, moved by r²SCAN's step from its k-point to the true top, and the gap of 1.1 eV is HSE06's by our DFT code.", "With r²SCAN, VASP also relaxed the states that are stable or nearly so in a larger supercell, of 128 atoms whose images lie 15.4 Å apart, and corrected them likewise. That changed their energies by +0.02 eV at 0, +0.11 eV at −1 and +0.18 eV at −2. HSE06 wasn't run in that cell, and its energies at those charges are given the same changes.", "The defect is neutral at every Fermi level, with no level found in the gap. No positive state was found to be stable in the gap. No negative state was found to be stable in the gap (though the crossing (0/−1) lies only 0.03 eV inside the conduction band).", "Counting from the valence-band top, the study from r²SCAN's energies, in the same gap, has no level in the gap.", "At a charge of 0, it has 4 Si at 2.33 Å, where Si had 4 Si at 2.36 Å.", "The defect's own relaxation in HSE06 gained 0.00 eV at 0, 0.00 eV at −1 and 0.01 eV at −2.", "Where Ru has a partly filled d or f shell, its levels are less sure, since its starting structures and spins come from semilocal functionals, and a hybrid too can misplace such a shell. No run was made at a positive charge, since the search stops where PBEsol shows no level of the defect's own for more holes, so such a state isn't ruled out.", "The functionals r²SCAN, HSE06 and DD-RSH-CAM agree that this defect stays neutral, with no donor or acceptor level. Further charges may be stable in each. These results aren't independent: each hybrid starts from r²SCAN's structures and spins and tries no other charge, and r²SCAN takes HSE06's band edges.", "Across a series of dopants on Si's site in this crystal, r²SCAN, HSE06 and DD-RSH-CAM agree on the trend of the levels that all three give as values. Among 11 dopants, 61 pairs of those levels have the same charges and lie at least 5% of the gap apart in some functional, and all three put 61 of these pairs in the same order. That leaves out any level that one of them doesn't settle, on which they may agree less. On whether a dopant can turn positive, negative, both or neither anywhere in the gap, they agree for 14 of the 19 whose stable charges all three give.", "The remaining notes are on the crystal's structure and ground state.", "At its size, the gap in r²SCAN is typically 20 to 40% too narrow, by our tests, and can be under half the real one."]}, "run_times": {"this_property": ["Our DFT code, r²SCAN single point (2 atoms, 6×6×6 k-mesh): 5 s on 4 vCPUs (Intel Xeon).", "Our DFT code, HSE06 single point with band energies (2 atoms, 7×7×7 k-mesh, bands at 3 k-points): 4 s on 16 vCPUs (Intel Xeon).", "Our DFT code, r²SCAN single point with band energies (2 atoms, 432 k-points, bands at 4 k-points): 5 s on 4 vCPUs (Intel Xeon).", "Our DFT code, r²SCAN DFPT Γ-point phonons, permittivity and Born charges with their ground state (2 atoms, 7×7×7 k-mesh, 12×12×12 k-mesh for the density and further k-points of its own for the field's response): 14 s on 4 vCPUs (Intel Xeon).", "pydefect, finite-size charge corrections, 19 runs: 1 to 3 s each on 4 vCPUs (AMD EPYC), summing to 35 s.", "Its runs, timed or not, include those on the perfect crystal, and the semilocal search for the defect's structures."]}}